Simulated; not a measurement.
{"formula": "HfFe2P2", "space_group": "I4/mmm", "property": "orbital make-up of the electronic states", "method": {"name": "r²SCAN, with Löwdin's projections of the states", "program": "our DFT code", "known_error": "In our tests on 61 crystals, our DFT code and VASP agreed within 0.05 eV on a centre and 1 point on a share nine times in ten, but another choice of orbitals often changes a share by 10 to 60% of itself, and typically moves a centre by 0.1 eV, or by 0.3 for an early metal's d and 0.7 for a metal's p."}, "notes": ["Our DFT code projects the states on free atoms' orbitals, made orthogonal by Löwdin's method, and our own script averages over energy, so counts and shares are approximate.", "A shell's centre is the mean energy of the middle 80% of its filled states, over all its element's atoms, and its marks are the means around their 10% and 90% points. Its count includes its share of the bonds, so a formally empty shell has one too.", "Energies are from the Fermi level, and states are counted down to −12 eV, or −17 for Hf 5d and P 3p. A shell may have gaps between its marks, so its centre is a mean and needn't be a level. Weight in a distant band can pull a mark far out, and the centre too.", "Densities of states are of both spins, and are converged to about 5%, except beside narrow peaks and in dips. Those at the Fermi level are averaged over about 0.1 eV, so beside a steep edge they take in its tail.", "The rest of the states lies in shells that aren't named, such as most elements' outer s, or in no orbital, as between the atoms. Most metals' empty p shells aren't projected on, so their neighbours' counts and shares take in part of that weight.", "These states are calculated without spin–orbit coupling, which would split Hf 5d.", "The remaining notes are on the crystal's structure and ground state.", "r²SCAN puts the magnetic metals Cr, Fe and Co too low in energy beside many of their compounds, so one that has been made can seem unstable, most of all where that element is among its competing phases."], "values": {"filled_shells": {"Hf 5d": {"electrons_per_atom": 3.2, "centre_eV": -3.74, "lower_mark_eV": -10.0, "upper_mark_eV": -0.7}, "Fe 3d": {"electrons_per_atom": 7.2, "centre_eV": -2.36, "lower_mark_eV": -5.4, "upper_mark_eV": -0.8}, "P 3p": {"electrons_per_atom": 3.5, "centre_eV": -6.03, "lower_mark_eV": -8.8, "upper_mark_eV": -3.7}}, "states_at_the_fermi_level_per_eV_per_atom": 0.39, "mean_states_per_eV_per_atom_in_ranges_from_the_fermi_level": {"−1.5 to 0 eV": 0.75, "−0.3 to 0 eV": 0.42, "0 to 0.3 eV": 0.36, "0 to 1.5 eV": 0.56}, "shares_at_the_fermi_level_percent": {"Fe 3d": 59, "Hf 5d": 24, "P 3p": 8, "the rest": 9}, "states_at_the_fermi_level_per_eV_per_atom_of_its_element": {"Hf 5d": 0.48, "Fe 3d": 0.58, "P 3p": 0.075}}, "structure": {"cell": {"a": 3.699, "c": 9.061}, "sites": [["Hf", "2a", 0, 0, 0], ["Fe", "4d", 0, 0.5, 0.25], ["P", "4e", 0, 0, 0.3749]], "relaxed_in": "r²SCAN", "starting_structure": "a calculated one from the Open Quantum Materials Database"}, "ground_state": {"method": "r²SCAN", "program": "our DFT code", "energy_above_hull_meV_per_atom": 64, "magnetic_order": "none"}, "notes_on_the_results": {"notes": ["Within 1.5 eV of the Fermi level the density of states, per eV and atom and averaged over about 0.1 eV, is highest (1.22) at −1.10 eV. It stays above half of that from −2.03 to −0.53 eV, which reaches beyond those 1.5 eV. Within 1.5 eV of the Fermi level it is lowest (0.25) at +1.45 eV."]}, "run_times": {"this_property": ["Our DFT code, r²SCAN single point with density of states (5 atoms, 10×10×10 k-mesh, 19×19×19 k-mesh for the density of states): 43 s on 4 vCPUs (Intel Xeon)."]}}